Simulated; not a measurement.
{"formula": "Cu3Al", "space_group": "Fm-3m", "property": "lattice thermal conductivity", "of": {"temperature_K": 300}, "method": {"name": "the phonons' Boltzmann equation by relaxation times, with three-phonon and isotope scattering but none by electrons, and wave-like tunnelling between branches, on forces from r²SCAN", "program": "The DFT code and phono3py 4.13, with our own scripts for the force constants", "known_error": "In our tests near 300 K, some in PBEsol, crystals that were too anharmonic for this method or had imaginary modes came out at 0.3 to 4 times the measured value."}, "notes": ["In r²SCAN the crystal has no gap, or one of under 0.1 eV. Heat that electrons carry, which is most of a good metal's, is left out, and so is their scattering of phonons. In our test, InAs, InSb and black phosphorus, whose calculated gaps are under 0.1 eV, came within 13% of their measured conductivities. Cu, TiC and θ-TaN came within 15% of the lattice's part in published calculations that have that scattering, but W was 4 times as high. Al was about 2 to 3.5 times as high as published even without it. TiN, HfN, TaC and NbC, which were checked for their high values, were 4 to 9 times as high as published lattice parts.", "An element's sites are numbered in the order in which the structure lists them.", "The supercells' electrons are smeared by 0.2 eV, which weakens any anomaly that comes from the Fermi surface.", "The remaining notes are on the crystal's structure and ground state.", "A real form can lie above another if it is made at high pressure or temperature. DFT can also misrank two forms, as r²SCAN puts rutile above anatase, and hcp Co above bcc."], "caution": "Some of these results are doubtful; see the notes after them.", "structure": {"cell": {"a": 5.782}, "sites": [["Cu", "4a", 0, 0, 0], ["Cu", "8c", 0.25, 0.25, 0.25], ["Al", "4b", 0.5, 0.5, 0.5]], "relaxed_in": "r²SCAN", "starting_structure": "a calculated one from the Materials Project"}, "values": {"conductivity_W_per_m_K": null}, "ground_state": {"method": "r²SCAN", "program": "dft", "energy_above_hull_meV_per_atom": 17, "magnetic_order": "none"}, "notes_on_the_results": {"notes": ["The conductivity isn't settled, since the fitted force constants give imaginary phonons, among them one of 0.5i cm⁻¹ at X (in the Brillouin zone of Fm-3m), moving the atoms mostly across the wavevector, with 89% of its kinetic energy on Cu (60% on Cu2 and 29% on Cu1) and 11% on Al, which may be the fit's error or a real instability.", "With the imaginary modes simply left out, phono3py gives 2.5 W/(m K) at 300 K, as a mean over directions. That is by relaxation times and tunnelling, and without four-phonon scattering. It may be far off, and counts as no value. In our test in DFT, five real crystals with modes of up to 110i cm⁻¹ came out at 0.3 to 1.9 times their measured conductivities.", "In its harmonic spectrum, by frozen waves, a mode at Γ or on the zone's boundary is too soft, beside the calculation's noise, to be sure of its frequency or that it's real.", "The remaining notes are on the crystal's structure and ground state.", "The crystal lies 17 meV per atom above another structure of this formula, one from the Materials Project in space group Pmmn."]}, "run_times": {"this_property": ["Drawing of randomly displaced supercells: 1 s on 4 vCPUs (AMD EPYC).", "r²SCAN single point, 70 runs: from 9 s (20 atoms, 72 k-points) to 56 s (32 atoms, 120 k-points) on 16 vCPUs (AMD EPYC), summing to 23 min.", "r²SCAN single point, 6 runs (16 atoms, 96 k-points): 34 to 38 s each on 4 vCPUs (AMD EPYC), summing to 3.6 min.", "phono3py, harmonic phonons, after a fit of force constants to given forces (4 atoms, 3,375 q-points): 6 s on 16 vCPUs (AMD EPYC).", "phono3py, phonon Boltzmann transport by relaxation times with three-phonon scattering, after a fit of force constants to given forces (4 atoms, 3,375 q-points): 58 s on 16 vCPUs (AMD EPYC).", "Together these used 6.6 vCPU-hours."]}}